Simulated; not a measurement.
{"material": "amorphous Co₆₀Si₂₀Zr₁₂Mo₈", "nominal_atomic_percent": {"Co": 60.0, "Mo": 8.0, "Si": 20.0, "Zr": 12.0}, "how_its_cells_were_made": "The learned potential PET-OMat-S 1.0 cooled 4 melts of about 100 atoms (starting temperature 1900 to 2400 K) at 21 to 26 K/ps, with its pressure corrected to DFT's, to 45% of their starting temperature, and then to 300 K in a few ps. VASP, in r²SCAN at one k-point, with collinear spin from a ferromagnetic start, then relaxed each glass's atoms and volume at 0 K. So fast a quench leaves more disorder than a real glass has, and the composition may really crystallise or unmix.", "cell": "Number 4 of 4. One cell's values scatter about the glass's.", "atoms_in_the_cell": {"Co": 60, "Mo": 8, "Si": 20, "Zr": 12}, "structure": {"method": "A learned potential's quench, relaxed in r²SCAN by VASP.", "cubic_cell_side_angstrom": 10.808, "positions_angstrom": {"Co": [[1.48, 1.21, 9.78], [2.44, 2.46, 7.37], [7.11, 1.05, 2.96], [8.3, 0.58, 5.7], [6.67, 3.38, 2.26], [1.41, 7.44, 9.27], [0.86, 4.28, 6.62], [2.29, 10.71, 6.07], [9.91, 8.47, 9.21], [7.46, 9.48, 9.4], [2.91, 3.18, 3.36], [8.71, 3.38, 9.69], [3.82, 1.7, 5.16], [9.38, 9.98, 7.41], [1.73, 4.78, 1.73], [5.81, 6.41, 10.77], [7.15, 9.05, 6.9], [4.97, 5.06, 8.9], [1.67, 8.84, 4.82], [7.76, 2.79, 4.48], [4.22, 10.59, 1.7], [5.48, 1.95, 0.86], [7.95, 5.13, 5.84], [4.25, 6.07, 6.04], [0.64, 2.9, 2.57], [5.07, 1.64, 7.28], [6.08, 5.9, 2.52], [5.32, 8.73, 10.65], [5.25, 9.94, 8.38], [2.7, 5.53, 7.74], [6.64, 1.39, 9.5], [2.32, 9.01, 2.34], [2.92, 4.16, 5.53], [9.24, 0.48, 1.55], [10.59, 2.25, 0.3], [10.8, 10.5, 5.48], [10.45, 4.4, 0.48], [10.22, 5.21, 2.66], [5.81, 7.58, 8.56], [5.1, 8.29, 6.28], [7.05, 7.96, 1.33], [0.07, 2.88, 8.72], [1.53, 6.95, 3.08], [9.84, 5.82, 9.51], [8.89, 7.25, 2.7], [3.1, 0.21, 8.31], [7.44, 5.4, 8.79], [3.5, 5.61, 3.48], [1.0, 9.73, 8.55], [9.54, 4.48, 7.52], [0.19, 9.69, 0.1], [6.94, 10.57, 0.76], [4.07, 9.75, 4.11], [8.13, 9.6, 3.05], [1.86, 6.51, 5.65], [2.72, 6.73, 0.82], [6.52, 10.01, 4.86], [9.06, 2.99, 2.29], [0.29, 8.42, 6.74], [0.72, 0.85, 7.5]], "Mo": [[8.61, 7.2, 7.38], [9.88, 3.68, 4.75], [2.16, 0.5, 3.48], [9.89, 1.16, 3.81], [2.73, 2.02, 1.07], [2.91, 8.2, 7.3], [1.25, 2.19, 5.15], [4.48, 7.69, 2.08]], "Si": [[0.74, 0.57, 1.47], [4.53, 10.47, 6.27], [4.92, 0.18, 10.38], [0.36, 6.29, 7.63], [6.41, 3.69, 10.08], [6.24, 5.97, 6.96], [1.27, 4.77, 4.08], [4.38, 3.87, 7.13], [3.61, 7.62, 4.52], [7.91, 7.33, 9.91], [8.87, 9.08, 5.26], [6.14, 1.43, 5.24], [4.61, 1.73, 2.94], [7.84, 2.02, 0.61], [8.86, 9.18, 0.69], [5.94, 9.6, 2.7], [7.98, 5.0, 3.57], [3.7, 6.84, 9.52], [9.84, 2.01, 6.67], [7.1, 0.35, 7.63]], "Zr": [[4.4, 4.48, 1.2], [4.02, 2.55, 9.45], [5.47, 4.09, 4.52], [7.27, 3.08, 7.32], [9.37, 0.61, 9.5], [10.64, 9.28, 2.98], [10.12, 6.56, 4.99], [6.66, 7.35, 4.45], [8.04, 5.23, 0.85], [0.11, 7.1, 0.77], [1.71, 4.65, 9.87], [2.74, 9.41, 10.54]]}}, "density": {"method": "The volume that VASP's r²SCAN gave after the learned potential's quench.", "known_error": "Against 31 measured amorphous metals it was 3% high on average, and its root-mean-square error in a change was 9%.", "g_per_cm3": 7.84}}